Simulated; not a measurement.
{"material": "ZrO2 with Nd on 6.25% of the cation sites and compensating vacancies on 1.56% of the O sites, as a (111) film at +2% biaxial strain", "wanted": "its permittivity, stiffness and piezoelectric constants", "series": ["ZrO2 with 2 X on cation sites and 1 anion vacancy, in a cell of 32 formula units, as a (111) film at +2% strain: the element X changes", "Fluorite oxides with 2 Nd on cation sites and 1 anion vacancy, in a cell of 32 formula units, as a (111) film at +2% strain: the host changes", "ZrO2 with 2 Nd on cation sites and 1 anion vacancy, in a cell of 32 formula units, as a (111) film: the strain changes"], "method": "Plane-wave PAW DFT in our DFT code, at 0 K, in a neutral periodic cell of 32 formula units, Zr30Nd2O63, with a smooth cutoff centred at 570 eV (510 in HSE06). Structures were searched with the learned potential PET-MAD, and relaxed on the forces of r²SCAN+rVV10. The cations are in one fixed quasi-random arrangement. Vacancies and guest anions are on the lowest sites that a search of each stress-free phase found. The search for the tetragonal phase leans against forms in which Hf and Zr lose their eighth bond, so such a form can lie lower. The film is a bulk cell with no surfaces, whose plane is held at this strain from the same composition's stress-free polar phase (positive is tensile). It can stretch and shear out of that plane. The other phases are clamped to that plane, each in the lowest of the orientations that fit it best. One that wasn't found may last in an orientation that fits less well. The 4f shell of Nd is held in the core. Values in r²SCAN, PBEsol and LDA are each relaxed again in that functional, on its own lattice. Gaps are between the last filled and the first empty level on four k-points that include Γ, after a search for lower electronic states, and HSE06's are on the r²SCAN+rVV10 structures. Optical permittivities and Born charges are by perturbation theory, on k-points that our DFT code refines. The ions' harmonic response, the stiffness and the Berry phases are by finite differences on the k-point (¼, ¼, ¼).", "definitions": "Permittivities are relative and at fixed strain, stiffnesses are at fixed field, and piezoelectric constants are the proper ones. All are those of one domain, with no part from moving walls, hopping defects or a change of phase. Axes 1, 2 and 3 are x, y and z, which lie along or near each cell's a, b and c. In the polar phase a is the long axis, and c points along the polarisation as counted from the fluorite structure. The tetragonal phase has a cell like the fluorite's, and its fourfold axis is that of its largest shift, which is usually a. d33f is along the normal of the film, with the plane across it clamped. A mean is a third of the trace. Stiffnesses are the slopes of the stress in the strained state, and C13 is that of σ3. The effective polar frequency is that at which one vibration with all the Born charges' strength would give the ions' part of the permittivity. The shifts are means along axis 3, for a field or a strain along it, and linearity is tested only there. Coordinations are Hoppe's effective ones.", "known_errors": ["Mean errors of r²SCAN+rVV10 against measurements at room temperature, with marks that were set beforehand: monoclinic and polar fluorites' static permittivity, 17% on 4 values (mark 25%); bulk yttria-stabilised zirconia's static permittivity, 21% on 4 values (mark 20%) and 44% on 1 change with doping, which misses; doped tetragonal and cubic films' static permittivity, 41% on 6 values (mark 25%), which misses; yttria-stabilised zirconia's optical permittivity, 9% on 1 value (mark 10%).", "For HfO2 and its alloys alone, the sizes were off by these amounts: static permittivity −31 to +145% (8 values).", "For ZrO2 and its alloys alone, the sizes were off by these amounts: static permittivity −11 to +27% (6 values); optical permittivity +9% (1 value).", "Laboratories differ by up to about half on these permittivities. Stiffnesses, piezoelectric constants, strained films and uncompensated vacancies weren't checked against measurements.", "Against denser k-meshes, in one or two doped cells, the semilocal permittivities, stiffnesses and e33 moved by 0.2% at most, and the shears' e by under 2%, but the one k-point splits tetragonal HfO2's two equal principal values by up to 6%.", "In 16 polar cells VASP, along our DFT code's patterns of shifts, differed on average by 2.9% in the ions' part of ε33, 3.7% in e33 and 0.6% in C33.", "In 3 doped hafnias, the standard deviation between two or three quasi-random arrangements was 0 to 2% in the monoclinic phase's mean static permittivity, 1 to 5% in the polar one's, 18 to 39% in the tetragonal one's and 7 to 43% in e33.", "In 5 doped zirconias, the standard deviation between two or three quasi-random arrangements was 0 to 1% in the monoclinic phase's mean static permittivity, 1 to 10% in the polar one's, 2 to 7% in the tetragonal one's and 3 to 32% in e33."], "doubts": ["Some of these results are doubtful; see the notes after them."], "phases": {"polar orthorhombic (Pca2₁)": {"mean_static_permittivity": {"r²SCAN+rVV10": 30.1, "r²SCAN": 31.5, "PBEsol": 31.6, "LDA": 29.0}, "static_permittivity_normal_to_the_film": {"r²SCAN+rVV10": 28.9, "r²SCAN": 30.3, "PBEsol": 30.5, "LDA": 28.3}, "static_permittivity_11_22_33": {"r²SCAN+rVV10": [23.0, 30.6, 36.7], "r²SCAN": [23.3, 32.5, 38.6], "PBEsol": [24.4, 32.9, 37.5], "LDA": [23.0, 30.0, 34.0]}, "mean_optical_permittivity": {"r²SCAN+rVV10": 4.99, "r²SCAN": 4.96, "PBEsol": 5.44, "LDA": 5.43}, "e33_C_per_m2": {"r²SCAN+rVV10": -1.83, "r²SCAN": -1.84, "PBEsol": -1.71, "LDA": -1.73}, "e31_C_per_m2": {"r²SCAN+rVV10": -2.69, "r²SCAN": -3.26, "PBEsol": -2.43, "LDA": -1.6}, "e32_C_per_m2": {"r²SCAN+rVV10": -2.5, "r²SCAN": -2.61, "PBEsol": -2.28, "LDA": -1.98}, "e15_C_per_m2": {"r²SCAN+rVV10": -0.38, "r²SCAN": -0.49, "PBEsol": -0.39, "LDA": -0.22}, "e24_C_per_m2": {"r²SCAN+rVV10": 0.73, "r²SCAN": 0.71, "PBEsol": 0.79, "LDA": 0.81}, "d33f_pm_per_V": {"r²SCAN+rVV10": -0.91, "r²SCAN": -0.52, "PBEsol": 0.06, "LDA": 0.29}, "C11_C22_C33_GPa": {"r²SCAN+rVV10": [274, 340, 344], "r²SCAN": [234, 335, 341], "PBEsol": [268, 333, 334], "LDA": [321, 357, 352]}, "C23_C13_C12_GPa": {"r²SCAN+rVV10": [104, 75, 94], "r²SCAN": [100, 60, 77], "PBEsol": [104, 77, 96], "LDA": [115, 100, 122]}, "C44_C55_C66_GPa": {"r²SCAN+rVV10": [74, 55, 87], "r²SCAN": [71, 43, 78], "PBEsol": [69, 50, 81], "LDA": [74, 63, 91]}, "gap_eV": {"r²SCAN+rVV10": 3.81, "r²SCAN": 3.85, "PBEsol": 3.39, "LDA": 3.37, "HSE06": 4.88}, "lattice_constants_A": {"r²SCAN+rVV10": [5.335, 5.126, 5.153], "r²SCAN": [5.353, 5.14, 5.166], "PBEsol": [5.317, 5.117, 5.14], "LDA": [5.269, 5.08, 5.101]}, "what_explains_them_in_r²SCAN+rVV10": {"angles_deg": [91.5, 91.5, 91.4], "volume_per_cation_site_A3": 35.2, "density_g_per_cm3": 5.946, "by_element": {"Nd": {"coordination": 6.6, "bond_A": 2.368, "bader_charge_e": 2.21, "mean_born_charge_e": 4.16, "shift_against_O_pm_per_MV_per_cm": 1.78, "shift_against_O_pm_per_percent_of_strain": -2.53}, "Zr": {"coordination": 6.5, "bond_A": 2.15, "bader_charge_e": 2.69, "mean_born_charge_e": 5.35, "shift_against_O_pm_per_MV_per_cm": 1.39, "shift_against_O_pm_per_percent_of_strain": -1.25}, "O": {"coordination": 3.3, "bond_A": 2.157, "bader_charge_e": -1.35, "mean_born_charge_e": -2.68}}, "mean_stress_in_the_plane_GPa": 5.7, "anions'_mean_polar_shift_A": 0.245, "vacancies'_and_guest_anions'_sites": [{"what": "anion vacancy", "bonded_sites": ["Nd", "Zr", "Zr"], "nearest_dopant_A": 2.1}], "effective_polar_frequency_per_cm": 265, "ions'_part_of_the_permittivity_33": {"linear": 31.7, "between fields of ±1 MV/cm": 32.0}, "with_the_ions_clamped": {"e33_C_per_m2": 0.58, "C33_GPa": 398}, "ions'_part_of_e33_C_per_m2": {"linear": -2.4, "between strains of ±0.5%": -2.41}}}, "tetragonal (P4₂/nmc)": {"orientation": "It has its fourfold axis at about 55° to the film's normal.", "mean_static_permittivity": {"r²SCAN+rVV10": 58.2, "r²SCAN": 40.8, "PBEsol": 39.0, "LDA": 39.5}, "static_permittivity_normal_to_the_film": {"r²SCAN+rVV10": 36.8, "r²SCAN": 29.2, "PBEsol": 29.0, "LDA": 29.5}, "static_permittivity's_principal_values": {"r²SCAN+rVV10": [20.9, 35.7, 117.9], "r²SCAN": [21.0, 34.3, 67.2], "PBEsol": [22.5, 34.6, 59.9], "LDA": [21.8, 37.3, 59.5]}, "mean_optical_permittivity": {"r²SCAN+rVV10": 4.97, "r²SCAN": 4.94, "PBEsol": 5.42, "LDA": 5.44}, "gap_eV": {"r²SCAN+rVV10": 4.34, "r²SCAN": 4.33, "PBEsol": 3.83, "LDA": 3.9, "HSE06": 5.47}, "lattice_constants_A": {"r²SCAN+rVV10": [5.273, 5.143, 5.145], "r²SCAN": [5.293, 5.157, 5.155], "PBEsol": [5.253, 5.132, 5.133], "LDA": [5.19, 5.093, 5.101]}, "share_of_Hf_and_Zr_with_eight_bonds_of_those_that_vacancies_allow": {"r²SCAN+rVV10": 0.42, "r²SCAN": 0.27, "PBEsol": 0.27, "LDA": 0.61}, "what_explains_them_in_r²SCAN+rVV10": {"angles_deg": [91.4, 92.3, 91.9], "volume_per_cation_site_A3": 34.82, "density_g_per_cm3": 6.01, "by_element": {"Nd": {"coordination": 7.7, "bond_A": 2.406, "bader_charge_e": 2.22, "mean_born_charge_e": 4.12, "shift_against_O_pm_per_MV_per_cm": 1.8}, "Zr": {"coordination": 6.4, "bond_A": 2.145, "bader_charge_e": 2.69, "mean_born_charge_e": 5.36, "shift_against_O_pm_per_MV_per_cm": 2.13}, "O": {"coordination": 3.3, "bond_A": 2.156, "bader_charge_e": -1.35, "mean_born_charge_e": -2.68}}, "mean_stress_in_the_plane_GPa": 2.8, "anions'_mean_tetragonal_shift_along_a_b_c_A": [0.28, 0.0, 0.05], "vacancies'_and_guest_anions'_sites": [{"what": "anion vacancy", "bonded_sites": ["Zr", "Zr", "Zr", "Zr"], "nearest_dopant_A": 4.4}], "effective_polar_frequency_per_cm": 182, "ions'_part_of_the_permittivity_33": {"linear": 40.5, "between fields of ±1 MV/cm": 49.8}}}, "monoclinic (P2₁/c)": {"orientation": "It has its long axis (when stress-free) at about 55° to the film's normal, its twofold axis at about 55° to the film's normal and the normal within its obtuse angle.", "mean_static_permittivity": {"r²SCAN+rVV10": 21.7, "r²SCAN": 22.2, "PBEsol": 22.5, "LDA": 21.1}, "static_permittivity_normal_to_the_film": {"r²SCAN+rVV10": 22.1, "r²SCAN": 22.5, "PBEsol": 22.8, "LDA": 21.3}, "static_permittivity's_principal_values": {"r²SCAN+rVV10": [18.9, 22.4, 23.9], "r²SCAN": [18.9, 23.0, 24.5], "PBEsol": [19.2, 23.4, 24.9], "LDA": [18.4, 21.7, 23.3]}, "mean_optical_permittivity": {"r²SCAN+rVV10": 4.98, "r²SCAN": 4.95, "PBEsol": 5.42, "LDA": 5.41}, "gap_eV": {"r²SCAN+rVV10": 3.94, "r²SCAN": 4.02, "PBEsol": 3.5, "LDA": 3.44, "HSE06": 5.0}, "lattice_constants_A": {"r²SCAN+rVV10": [5.16, 5.359, 5.011], "r²SCAN": [5.182, 5.369, 5.023], "PBEsol": [5.148, 5.351, 4.994], "LDA": [5.098, 5.316, 4.957]}, "what_explains_them_in_r²SCAN+rVV10": {"angles_deg": [90.4, 95.2, 90.7], "volume_per_cation_site_A3": 34.49, "density_g_per_cm3": 6.068, "by_element": {"Nd": {"coordination": 6.2, "bond_A": 2.332, "bader_charge_e": 2.19, "mean_born_charge_e": 4.18, "shift_against_O_pm_per_MV_per_cm": 0.83}, "Zr": {"coordination": 6.6, "bond_A": 2.14, "bader_charge_e": 2.67, "mean_born_charge_e": 5.29, "shift_against_O_pm_per_MV_per_cm": 0.64}, "O": {"coordination": 3.3, "bond_A": 2.143, "bader_charge_e": -1.34, "mean_born_charge_e": -2.65}}, "mean_stress_in_the_plane_GPa": -1.5, "vacancies'_and_guest_anions'_sites": [{"what": "anion vacancy", "bonded_sites": ["Nd", "Zr", "Zr"], "nearest_dopant_A": 2.1}], "effective_polar_frequency_per_cm": 327, "ions'_part_of_the_permittivity_33": {"linear": 18.0, "between fields of ±1 MV/cm": 18.0}}}}, "changes": {"from": "ZrO2 with Nd on 6.25% of the cation sites and compensating vacancies on 1.56% of the O sites, as a (111) film at 0% biaxial strain", "the polar phase's static permittivity normal to the film": {"r²SCAN+rVV10": 3.1, "r²SCAN": 3.6, "PBEsol": 3.3, "LDA": 2.7, "methods_agree_on_the_sign": "yes"}, "the polar phase's e33, in C/m²": {"r²SCAN+rVV10": -0.16, "r²SCAN": -0.39, "PBEsol": -0.18, "LDA": 0.07, "methods_agree_on_the_sign": "no"}, "the polar phase's d33 with its plane clamped, in pm/V": {"r²SCAN+rVV10": 2.12, "r²SCAN": 2.59, "PBEsol": 2.64, "LDA": 2.44, "methods_agree_on_the_sign": "yes"}, "the tetragonal phase's static permittivity normal to the film, with its fourfold axis at about 55° to the film's normal": {"r²SCAN+rVV10": -8.9, "r²SCAN": -15.1, "PBEsol": -18.4, "LDA": -8.6, "methods_agree_on_the_sign": "yes", "note": "In at least one method the other case's tetragonal cell is far from its pure phase."}, "the monoclinic phase's static permittivity normal to the film, with its long axis (when stress-free) at about 55° to the film's normal, its twofold axis at about 55° to the film's normal and the normal within its obtuse angle": {"r²SCAN+rVV10": -2.0, "r²SCAN": -1.8, "PBEsol": -1.5, "LDA": -1.5, "methods_agree_on_the_sign": "yes"}}, "r²SCAN+rVV10_structure_of_the_polar_phase": {"cell_A": [[10.669, -0.119, -0.143], [-0.133, 10.251, -0.143], [-0.133, -0.119, 10.304]], "fractional_positions": {"Nd": "0.9906 0.9950 0.9955; 0.7587 0.5001 0.7480", "Zr": "0.9858 0.9906 0.5015; 0.0191 0.7515 0.7425; 0.0188 0.7561 0.2466; 0.9867 0.4891 0.9999; 0.9851 0.4898 0.4981; 0.0130 0.2600 0.7496; 0.0139 0.2614 0.2509; 0.7633 0.9895 0.7431; 0.7670 0.9977 0.2560; 0.7381 0.7680 0.0168; 0.7381 0.7598 0.4965; 0.7656 0.4931 0.2502; 0.7349 0.2564 0.0018; 0.7361 0.2541 0.4988; 0.4852 0.9889 0.9979; 0.4841 0.9921 0.4968; 0.4923 0.7581 0.7361; 0.5120 0.7560 0.2464; 0.4868 0.4873 0.0057; 0.4895 0.4872 0.5057; 0.5123 0.2504 0.7482; 0.5148 0.2569 0.2483; 0.2597 0.9953 0.7524; 0.2662 0.9971 0.2493; 0.2387 0.7544 0.0009; 0.2355 0.7599 0.4978; 0.2702 0.4904 0.7530; 0.2689 0.4945 0.2552; 0.2342 0.2619 0.0063; 0.2349 0.2569 0.5025", "O": "0.8453 0.8443 0.8667; 0.8881 0.8562 0.6238; 0.8619 0.8616 0.3773; 0.8788 0.8519 0.1339; 0.9458 0.5941 0.8244; 0.8314 0.5999 0.5558; 0.9355 0.5918 0.3140; 0.8117 0.5896 0.0523; 0.8691 0.3452 0.8791; 0.8877 0.3570 0.6214; 0.8598 0.3605 0.3744; 0.8868 0.3658 0.1288; 0.9258 0.0910 0.8002; 0.8131 0.0854 0.5637; 0.9338 0.0970 0.3276; 0.8125 0.1025 0.0876; 0.6043 0.8555 0.8762; 0.6290 0.8849 0.6227; 0.6098 0.8895 0.3751; 0.6350 0.8998 0.1270; 0.5938 0.6389 0.6074; 0.6833 0.6590 0.3221; 0.5750 0.6553 0.0780; 0.6068 0.3812 0.8786; 0.6295 0.3759 0.6165; 0.6136 0.3950 0.3725; 0.6363 0.3912 0.1252; 0.6759 0.1417 0.8322; 0.5724 0.1469 0.5808; 0.6774 0.1572 0.3259; 0.5641 0.1575 0.0759; 0.3574 0.8600 0.8710; 0.3809 0.8664 0.6194; 0.3593 0.8612 0.3703; 0.3915 0.8604 0.1211; 0.4514 0.5933 0.8345; 0.3379 0.6088 0.5906; 0.4359 0.6001 0.3390; 0.3272 0.5977 0.0842; 0.3607 0.3599 0.8780; 0.3879 0.3614 0.6283; 0.3632 0.3625 0.3801; 0.3858 0.3600 0.1300; 0.4294 0.0909 0.8272; 0.3201 0.1002 0.5808; 0.4321 0.0977 0.3293; 0.3185 0.0931 0.0753; 0.1189 0.8780 0.8644; 0.1368 0.8938 0.6189; 0.1114 0.8915 0.3747; 0.1459 0.8841 0.1287; 0.1928 0.6501 0.8259; 0.0801 0.6536 0.5724; 0.1835 0.6557 0.3261; 0.0698 0.6591 0.0714; 0.1157 0.3903 0.8780; 0.1396 0.3940 0.6273; 0.1138 0.3928 0.3773; 0.1391 0.4051 0.1275; 0.1735 0.1504 0.8351; 0.0699 0.1589 0.5748; 0.1829 0.1572 0.3277; 0.0758 0.1761 0.0855"}}, "notes_on_the_results": {"doubts": ["In every method the tetragonal cell has distorted with the cell's own period, and only 27 to 61% of the Hf and Zr that could have eight bonds keep them. That can halve its permittivity.", "The tetragonal phase's ions don't respond linearly to fields of ±1 MV/cm in r²SCAN+rVV10, so its linear values may hold only for much smaller ones."]}, "run_times": ["one phase's search with PET-MAD, and its r²SCAN+rVV10 relaxations in our DFT code, 6 runs (95 atoms): 711 to 2,931 s each on 8 vCPUs (AMD EPYC).", "one phase's r²SCAN+rVV10 relaxations in our DFT code as a clamped film, with starts and steps from PET-MAD, 3 runs (95 atoms): 131 to 472 s each on 8 vCPUs (AMD EPYC).", "r²SCAN+rVV10 relaxations and responses to fields and strains, for 3 phases, in our DFT code (95 atoms): 4,400 s on 16 vCPUs (AMD EPYC 9755).", "the phases relaxed again in r²SCAN, in our DFT code, with steps from PET-MAD (95 atoms): 232 s on 8 vCPUs (AMD EPYC).", "r²SCAN relaxations and responses to fields and strains, for 3 phases, in our DFT code (95 atoms): 2,128 s on 16 vCPUs (AMD EPYC 9755).", "the phases relaxed again in PBEsol, in our DFT code, with steps from PET-MAD (95 atoms): 564 s on 8 vCPUs (Intel Xeon).", "PBEsol relaxations and responses to fields and strains, for 3 phases, in our DFT code (95 atoms): 1,208 s on 16 vCPUs (AMD EPYC).", "the phases relaxed again in LDA, in our DFT code, with steps from PET-MAD (95 atoms): 342 s on 8 vCPUs (Intel Xeon).", "LDA relaxations and responses to fields and strains, for 3 phases, in our DFT code (95 atoms): 951 s on 16 vCPUs (AMD EPYC).", "HSE06 single points in our DFT code, with a search for lower electronic states (95 atoms): 26 s on one H100."]}